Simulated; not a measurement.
{"series": "Loss of iBu from M(iBu)2 as a radical, in the gas", "what_changes": "the central atom, M", "about": "These values are gathered from the members' own records, and the series may have further members that aren't given here. A pair of members is compared in the methods that have both. The methods disagree on it if two put it in opposite orders, each by more than any stated margin, and it's otherwise too close to tell if one is within that margin. Signs are counted likewise. A percentage is null where the mean size is within the margin. Agreement between methods doesn't show that they're right.", "quantities": [{"quantity": "the reaction's enthalpy at 298 K, in kJ/mol", "methods_and_checks": ["Single points, in Gaussian bases, on PBE0-D3(BJ) structures, with shared vibrational and spin–orbit terms. CCSD(T) is in a triple-zeta basis, with MP2's correction to quadruple zeta. A member may never have been made. The check that follows covers only the members that are marked as within it. On 36 measured main-group bond enthalpies (nearly all to H, halogens or alkyls, and none of them to Ga or In), ωB97M-V is off by a mean of 10 kJ/mol (3.1%), and passes the marks that were set beforehand."], "members": [{"member": "Mg(iBu)2", "ωB97M-V": 254.9, "PBE0-D3(BJ)": 229.2, "r²SCAN-D4": 218.9, "ωB97M(2)": 248.9, "CCSD(T)": 251.4}, {"member": "Zn(iBu)2", "note": "Bonds like this one missed the check: ωB97M-V puts the first bonds of ZnEt2, CdMe2 and HgMe2 15 to 26% over their measured values, and CCSD(T) is high too.", "ωB97M-V": 290.6, "PBE0-D3(BJ)": 274.7, "r²SCAN-D4": 265.3, "ωB97M(2)": 297.8, "CCSD(T)": 305.3}, {"member": "Se(iBu)2", "note": "It's within the check.", "ωB97M-V": 266.2, "PBE0-D3(BJ)": 263.9, "r²SCAN-D4": 248.2, "ωB97M(2)": 277.7, "CCSD(T)": 273.3}, {"member": "Te(iBu)2", "note": "It's within the check.", "ωB97M-V": 216.1, "PBE0-D3(BJ)": 214.8, "r²SCAN-D4": 197.5, "ωB97M(2)": 227.1, "CCSD(T)": 224.2}], "agreement": {"margin": 4.0, "all methods": {"on_each_member's_sign": {"agree": 4, "disagree": 0}, "on_each_pair's_order": {"agree": 6, "disagree": 0}}, "PBE0-D3(BJ) against ωB97M-V": {"on_each_member's_sign": {"agree": 4, "disagree": 0}, "on_each_pair's_order": {"agree": 6, "disagree": 0}, "mean_difference": -11.3, "mean_absolute_difference_as_percent_of_the_mean_size": 4.4, "mean_absolute_difference_in_changes_between_members_as_percent_of_their_mean_size": 37.0}, "r²SCAN-D4 against ωB97M-V": {"on_each_member's_sign": {"agree": 4, "disagree": 0}, "on_each_pair's_order": {"agree": 6, "disagree": 0}, "mean_difference": -24.5, "mean_absolute_difference_as_percent_of_the_mean_size": 9.5, "mean_absolute_difference_in_changes_between_members_as_percent_of_their_mean_size": 25.9}, "ωB97M(2) against ωB97M-V": {"on_each_member's_sign": {"agree": 4, "disagree": 0}, "on_each_pair's_order": {"agree": 6, "disagree": 0}, "mean_difference": 5.92, "mean_absolute_difference_as_percent_of_the_mean_size": 3.5, "mean_absolute_difference_in_changes_between_members_as_percent_of_their_mean_size": 24.0}, "CCSD(T) against ωB97M-V": {"on_each_member's_sign": {"agree": 4, "disagree": 0}, "on_each_pair's_order": {"agree": 6, "disagree": 0}, "mean_difference": 6.6, "mean_absolute_difference_as_percent_of_the_mean_size": 3.2, "mean_absolute_difference_in_changes_between_members_as_percent_of_their_mean_size": 23.7}}}, {"quantity": "the length of the bond that breaks, in Å", "methods_and_checks": ["Relaxed in PBE0-D3(BJ), in the DFT code. On 33 measured gas-phase bond lengths, PBE0-D3(BJ) is off by a mean of 0.009 Å (0.5%), and passes the marks that were set beforehand."], "members": [{"member": "Mg(iBu)2", "PBE0-D3(BJ)": 2.11}, {"member": "Zn(iBu)2", "PBE0-D3(BJ)": 1.947}, {"member": "Se(iBu)2", "PBE0-D3(BJ)": 1.951}, {"member": "Te(iBu)2", "PBE0-D3(BJ)": 2.157}]}]}